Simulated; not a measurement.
{"formula": "La4Sb3O4", "space_group": "Amm2", "property": "optical response and colour of a metal", "method": {"name": "r²SCAN", "program": "dft", "known_error": "In our tests on 21 metals, its reflectance near 633 nm missed the measured one by 4 percentage points in the median, but by 19 to 28 in copper, TiN and AuAl₂, and in an earlier test by 38 in VN."}, "notes": ["The spectrum is that of independent particles, without local fields or spin–orbit coupling. The free electrons' damping isn't calculated, but taken as 0.1 eV. The transitions between bands are smeared by 0.1 eV, and their lifetimes, which would smooth peaks and dips, are left out.", "r²SCAN misplaces the f levels of La, so the transitions from or to them are unreliable.", "The lowest plasmon is taken as the first energy at which ε₁ rises through zero with an ε₂ under 2, or under 5 if that zero is sharp. The strongest peak of energy loss can lie far higher."], "values": {"unscreened_plasma_energy_of_free_electrons_eV": 2.73, "least_unscreened_plasma_energy_over_polarisations_eV": 0.31, "polarisation_of_plasmon_and_onset": "along b", "lowest_plasmon_eV": 1.41, "interband_onset_eV": null, "width_of_clear_window_above_plasmon_eV": 0.2, "reflectance_percent": {"450 nm": 39, "550 nm": 34, "633 nm": 23, "650 nm": 22}, "permittivity_at_633_nm": {"ε1": 8.6, "ε2": 2.8}, "interband_ε2": {"0.5 eV": 28, "0.75 eV": 24, "1 eV": 5.2, "1.25 eV": 1.9, "1.5 eV": 1.2, "2 eV": 2.9, "3 eV": 5.8, "5 eV": 5.6}, "colour_CIELAB": {"L*": 64, "a*": -10, "b*": -8, "C*": 13}, "sunlight_absorbed_by_an_opaque_piece_percent": 61, "daylight_through_a_10_nm_film_percent": 61, "width_of_hyperbolic_range_eV": 1.14, "absorption_of_a_small_sphere_in_water_um2_per_um3": {"400 to 700 nm": 8.3, "700 to 1350 nm": 12}, "mean_interband_ε2_from_800_to_2500_nm": 12}, "structure": {"cell": {"a": 8.481, "b": 4.175, "c": 14.655}, "sites": [["La", "2a", 0, 0, 0], ["La", "2b", 0.5, 0, 0.0155], ["La", "4c", 0.2404, 0, 0.6651], ["Sb", "2a", 0, 0, 0.2974], ["Sb", "4c", 0.3137, 0, 0.3586], ["O", "2a", 0, 0, 0.5766], ["O", "2b", 0.5, 0, 0.6017], ["O", "4c", 0.2453, 0, 0.0854]], "relaxed_in": "r²SCAN", "starting_structure": "a calculated one, made by putting other elements into a structure from the Materials Project or the Crystallography Open Database and relaxing it with the learned potential PET-OMat"}, "ground_state": {"method": "r²SCAN", "program": "dft", "energy_above_hull_meV_per_atom": 8, "magnetic_order": "none"}, "notes_on_the_results": {"notes": ["A reflectance is a flat surface's at normal incidence, and the colour is that of its mirror reflection in daylight. They and ε are means over polarisations. The film is free-standing, and the sunlight is AM1.5G. The sphere is far smaller than the wavelength, and a value for a range is a mean over photon energy.", "The crystal is so anisotropic that the film is calculated from the whole tensor of ε, and not from its mean. The film's value is the daylight that passes through flat grains which are much wider than the wavelength, averaged over all their orientations, for unpolarised light that falls face on. A single crystal 10 nm thick would pass 46 to 81%, depending on its orientation. A film whose grains are far smaller than its thickness would pass 49%, by Bruggeman's effective medium. We haven't tested either model of the grains against a measured film, and grains of a size between them can give a value outside both.", "The free electrons' plasma energy is 2.73 eV (3.1 along a, 3.6 along b and 0.3 along c). The plasmon is given for light polarised along b, where the crystal conducts best. With the transitions between bands, the lowest plasmon lies at 1.41 eV, where that polarisation's ε₁ rises through zero and ε₂, with the free electrons' part, is 0.96. By axis, the lowest plasmons are: 1.53 eV (a zero at 0.35 eV is too damped) along a, 1.41 eV along b and none under 8 eV along c.", "Up to 8 eV, the mean ε₂ of the transitions between bands has local peaks of 41 at 0.6 eV, 16 at 2.3 eV and 7.3 at 3.3 eV. For light polarised along b, the ε₂ of the transitions between bands is already over 1 at 0.3 eV, the lowest energy that is looked at, so no onset is given. But it falls under 1 higher up. Counting only energies below 5 eV, it stays there longest from 0.72 eV, and that stretch ends at 1.61 eV. It stays under 1 from the plasmon up to 1.61 eV, which is a clear window of 0.20 eV.", "At 633 nm, by axis, ε is 13 + 7.1i along a, 3.3 + 0.71i along b and 9.0 + 0.54i along c. Depending on the polarisation, it reflects 36% along a, 9% along b and 25% along c, a contrast of 27 points.", "Between 0.5 and 5 eV, a small sphere of it in water absorbs with its most prominent peak at 1.18 eV, where its cross-section for each volume is 37 μm² per μm³ and ε is −3.4 + 1.2i for the polarisation that absorbs most. By 5 eV that cross-section has risen further, to 46. The sphere's plasmon needs ε₁ near −3.5 and a small ε₂.", "From 0.3 eV, the lowest energy that is looked at, to 1.44 eV the crystal is hyperbolic: ε₁ is negative for one polarisation and positive for another, and in both larger in size than ε₂. The loss matters least at 0.78 eV, where ε is −57 + 60i along a, −17 + 3.5i along b and 7.4 + 0.13i along c. Its upper end is set by the negative ε₁, and just beyond it ε is −3.0 + 3.2i along a."]}, "run_times": {"this_property": ["r²SCAN single point with independent-particle optics (11 atoms, 270 k-points, 121 empty bands): 95 min on 4 vCPUs (AMD EPYC)."]}}